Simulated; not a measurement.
{"series": "Planar faults in fcc Pt", "what_changes": "the fault or slip", "about": "These values are gathered from the members' own records, and the series may have further members that aren't given here. A pair of members is compared in the methods that have both. The methods disagree on it if two put it in opposite orders, each by more than any stated margin, and it's otherwise too close to tell if one is within that margin. Signs are counted likewise. A percentage is null where the mean size is within the margin. Agreement between methods doesn't show that they're right.", "quantities": [{"quantity": "the fault's energy, in mJ/m²", "methods_and_checks": ["r²SCAN relaxed a member in the DFT code, with plane waves and PAW, and any other functional is a single point on that structure, scaled to its own volume but for HSE06 and TASK. Against measured intrinsic faults in eight fcc metals, three of them from compilations, the median error was 7% (11 mJ/m²) in r²SCAN, 9% in PBEsol and 21% in RPBE. Other stackings weren't checked, nor any hcp metal but Co."], "members": [{"member": "coherent twin boundary on (1 1 1)", "r2SCAN": 163.0, "PBEsol": 155.0, "RPBE": 136.0, "LDA": 162.0}, {"member": "extrinsic stacking fault on (1 1 1)", "r2SCAN": 338.0, "PBEsol": 322.0, "RPBE": 281.0, "LDA": 335.0}, {"member": "inclusion of four hexagonally stacked layers on (1 1 1)", "r2SCAN": 707.0, "PBEsol": 684.0, "RPBE": 590.0, "LDA": 713.0}, {"member": "intrinsic stacking fault on (1 1 1)", "r2SCAN": 336.0, "PBEsol": 322.0, "RPBE": 280.0, "LDA": 335.0}, {"member": "twin lamella three spacings thick on (1 1 1)", "r2SCAN": 327.0, "PBEsol": 311.0, "RPBE": 272.0, "LDA": 323.0}], "agreement": {"margin": 2.0, "all methods": {"on_each_member's_sign": {"agree": 5, "disagree": 0}, "on_each_pair's_order": {"agree": 9, "disagree": 0, "too_close_to_tell": 1}}, "PBEsol against r2SCAN": {"on_each_member's_sign": {"agree": 5, "disagree": 0}, "on_each_pair's_order": {"agree": 9, "disagree": 0, "too_close_to_tell": 1}, "mean_difference": -15.4, "mean_absolute_difference_as_percent_of_the_mean_size": 4.1, "mean_absolute_difference_in_changes_between_members_as_percent_of_their_mean_size": 2.9}, "RPBE against r2SCAN": {"on_each_member's_sign": {"agree": 5, "disagree": 0}, "on_each_pair's_order": {"agree": 9, "disagree": 0, "too_close_to_tell": 1}, "mean_difference": -62.4, "mean_absolute_difference_as_percent_of_the_mean_size": 16.7, "mean_absolute_difference_in_changes_between_members_as_percent_of_their_mean_size": 16.6}, "LDA against r2SCAN": {"on_each_member's_sign": {"agree": 5, "disagree": 0}, "on_each_pair's_order": {"agree": 9, "disagree": 0, "too_close_to_tell": 1}, "mean_difference": -0.6, "mean_absolute_difference_as_percent_of_the_mean_size": 0.8, "mean_absolute_difference_in_changes_between_members_as_percent_of_their_mean_size": 2.0}}}]}